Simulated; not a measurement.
{"formula": "WO3", "space_group": "P2_1/c", "property": "a dopant's or impurity's charge states, levels and formation energy", "of": {"defect": "interstitial Mg"}, "series": ["Guests between the atoms in WO3 (P2_1/c)", "Mg between the atoms in different crystals"], "results": {"r²SCAN": {"method": {"name": "r²SCAN supercell at one k-point, searched from several starting structures in PBEsol, corrected for its size, and set against HSE06's band edges, with the energies of the states that are stable or nearly so from a larger supercell of 160 atoms", "program": "VASP 6.6.1 for the supercells and the alignment of the band edges, and our DFT code for the host's permittivities, gap in HSE06 and competing phases, with our own scripts for the search, the relaxations and the size correction", "known_error": "As it's run here, against 10 measured levels of interstitials (all in Si or Ge), this method was 0.08 eV off on average, or 7% of the gap (18% at worst), where guessing mid-gap is 27% off. Any that it didn't find in the gap (2) count as at its edge. That passed our mark. The tests of the method as it's run here weren't blind: the calculation, and our rules for which values count, were refined after results on those cases had been seen, though nothing was fitted to them. Formation energies were checked only for 8 interstitial 3d metals in Si, and were 0.43 eV (16%) from measured ones on average, and mostly too low.", "formation_energies": "They are VASP's, all raised by 0.04 eV, which is our DFT code's difference from it on single points at a charge of +2, each with its own elements. That is because VASP's PAW files here are lighter."}, "values": {"host_band_gap_in_HSE06_eV": 3.1, "stable_charges": [2, 1, 0], "further_charges_may_be_stable": true, "transition_levels": [{"charges": "+2/+1", "rests_on": "a hydrogen-like model with r²SCAN's band mass", "above_valence_band_eV": 3.05, "below_conduction_band_eV": 0.05, "kind": "shallow donor"}, {"charges": "+1/0", "rests_on": "a hydrogen-like model with r²SCAN's band mass", "above_valence_band_eV": 3.09, "below_conduction_band_eV": 0.01, "kind": "shallow donor"}], "formation_energy_with_fermi_level_at_valence_band_top_eV": {"+2": -4.62, "+1": -1.56, "0": 1.53}, "formation_energy_with_fermi_level_in_mid_gap_eV": -1.51, "growth_for_these_energies": {"favours_the_defect": "most", "chemical_potentials_from_elements_at_0_K_eV": {"Mg": -4.37}, "in_equilibrium_with": ["solid W₉O₂₆ (structure by analogy)", "solid MgWO₄ from the Materials Project"]}}, "bader_charges": {"method": "Bader's partition of r²SCAN's density in our DFT code, on VASP's structures and spins, in units of e. They are usually much smaller than formal charges.", "by_the_cell's_charge": {"+2": {"guest": 1.78, "nearest_neighbours": [{"element": "O", "count": 6, "mean_charge": -1.18, "in_the_perfect_crystal": -1.06}]}}}, "second_code": {"method": "Our DFT code repeated the stable states in r²SCAN as single points on VASP's structures and spins, with its own PAW files and its own energies of the elements. It then searched each for a lower electronic state, with the spin free and the atoms held. The structures, the band edges, any change in a larger supercell and any hydrogen-like estimate are taken from the first calculation, so those aren't checked.", "formation_energy_from_the_elements_in_mid_gap": {"VASP_eV": -5.92, "dft_eV": -5.88, "difference_as_percent": 0.6}, "search_by_charge": {"+2": "It found no state more than 0.05 eV lower."}}}, "HSE06": {"method": {"name": "HSE06 supercell at one k-point, with the atoms relaxed from where r²SCAN left them after a search in PBEsol, and corrected for its size, with r²SCAN's changes of energy in a larger supercell of 160 atoms", "program": "Our DFT code, after the semilocal runs in VASP 6.6.1, with our own scripts for the search, the relaxations and the size correction", "known_error": "As it's run here, against 9 measured levels of interstitials (all in Si or Ge), this method was 0.13 eV off on average, or 12% of the gap (28% at worst), where guessing mid-gap is 26% off. Any that it didn't find in the gap (2) count as at its edge. That missed our pass mark, since it lacked over a fifth of the levels. It gave no value for 1 more. The tests of the method as it's run here weren't blind: the calculation, and our rules for which values count, were refined after results on those cases had been seen, though nothing was fitted to them."}, "values": {"host_band_gap_eV": 3.17, "stable_charges": [2, 1, 0], "further_charges_may_be_stable": true, "transition_levels": [{"charges": "+2/+1", "above_valence_band_eV": 3.0, "below_conduction_band_eV": 0.16, "doubt": "One of its states may have a widely spread carrier, so it is less sure"}, {"charges": "+1/0", "above_valence_band_eV": null, "below_conduction_band_eV": null}]}}, "DD-RSH-CAM": {"method": {"name": "DD-RSH-CAM supercell at one k-point, with the atoms relaxed from where r²SCAN left them after a search in PBEsol, and corrected for its size, with r²SCAN's changes of energy in a larger supercell of 160 atoms", "program": "Our DFT code, after the semilocal runs in VASP 6.6.1, with our own scripts for the search, the relaxations and the size correction", "known_error": "As it's run here, against 9 measured levels of interstitials (all in Si or Ge), this method was 0.23 eV off on average, or 20% of the gap (54% at worst), and mostly too high, where guessing mid-gap is 26% off. Any that it didn't find in the gap (2) count as at its edge. That missed our pass mark, since it lacked over a fifth of the levels. It gave no value for 1 more. The tests of the method as it's run here weren't blind: the calculation, and our rules for which values count, were refined after results on those cases had been seen, though nothing was fitted to them."}, "values": {"host_band_gap_eV": 3.86, "stable_charges": [2, 1, 0], "further_charges_may_be_stable": true, "transition_levels": [{"charges": "+2/+1", "above_valence_band_eV": 3.44, "below_conduction_band_eV": 0.42, "doubt": "One of its states may have a widely spread carrier, so it is less sure"}, {"charges": "+1/0", "above_valence_band_eV": null, "below_conduction_band_eV": null}]}}}, "agreement": "The functionals r²SCAN, HSE06 and DD-RSH-CAM agree that this defect can turn positive (a donor level), and that it is stable at a charge of +2, +1 and 0. A level counts here however deep it is, and needn't dope the crystal. Further charges may be stable in each. The one level that can be compared is (+2/+1): r²SCAN, HSE06 and DD-RSH-CAM put it 98%, 95% and 89% of the way up their gaps, and differ by 9% of the gap. In r²SCAN it is taken as shallow, with a hydrogen-like model's depth. Levels that aren't settled in HSE06 and DD-RSH-CAM are left out of this comparison, and may differ more. These results aren't independent: the hybrids start from r²SCAN's structures and spins, or from each other's, and try no other charge, and r²SCAN takes HSE06's band edges.", "formation_energy_from_the_elements_in_mid_gap": {"about": "The guest comes from its element at 0 K, and any atom that it replaces returns to its own, so no compound limits their chemical potentials. The Fermi level is in the middle of HSE06's gap, and each method has its own lowest charge there. The elements have r²SCAN's structures and magnetic orders in each method, but for weak moments and moves worth under 0.05 eV, and any change that r²SCAN found in a larger supercell is added in each. Unless it's noted otherwise, the r²SCAN and rev-vdW-DF2 values are VASP's, shifted by our DFT code's difference from it on single points in r²SCAN. The HSE06 value comes from the same code and supercells as its levels, with no dispersion forces. The rev-vdW-DF2 value comes from single points in VASP on r²SCAN's structures and spins, at each charge within 0.5 eV of the lowest in r²SCAN. HSE06's and rev-vdW-DF2's formation energies haven't been checked against measurements.", "r²SCAN": {"program": "VASP, shifted towards our DFT code", "charge": 2, "energy_eV": -5.88}, "HSE06": {"program": "our DFT code", "charge": 2, "energy_eV": -5.51, "by_charge_with_fermi_level_at_valence_band_top_eV": {"+2": -8.68, "+1": -5.67}}, "rev-vdW-DF2": {"program": "VASP, shifted towards our DFT code", "charge": 2, "energy_eV": -5.82}, "agreement": {"on_the_sign": "they agree", "spread_eV": 0.37, "spread_as_percent_of_the_mean_size": 6}}, "explaining_quantities": {"about": "These are for the first supercell, and the charges that came out stable, except those whose energy is only an estimate. Each functional relaxes from the last one's structure, and stops once it's predicted to gain under 8 meV more (16 in r²SCAN, after its first step), so distances may be a few hundredths of an Å off its own minimum, or still the last one's. One k-point can split bonds that should be equal, by as much as 6% for a soft centre in a narrow gap, and so a splitting of that size doesn't show a real distortion. A guest's move off its site may be false too. Orbitals are Kohn–Sham ones at the supercell's one k-point, which misses the band edges, and count from that functional's own valence-band top with no correction for the cell's charge, so they aren't transition levels. The nearest atoms needn't all be bonded.", "host_band_edges_on_r²SCAN's_structure_with_the_mean_potentials_aligned": {"r²SCAN": {"valence_band_top_eV": 0.0, "conduction_band_bottom_eV": 2.1}, "HSE06": {"valence_band_top_eV": -0.67, "conduction_band_bottom_eV": 2.43}}, "host_static_permittivity_in_r²SCAN_principal_values": [10.3, 37.6, 60.6], "r²SCAN": {"moments_and_shares": "within VASP's atomic spheres", "by_charge": {"+2": {"nearest_atoms_Å": {"O": [2.12, 2.12, 2.13, 2.19, 2.22, 2.29]}, "largest_move_of_a_host_atom_Å": 0.28, "the_cell's_moment_μB": 0, "highest_filled_orbital": {"eV": -0.06, "percent_on_the_guest": 0}, "lowest_empty_orbital": {"eV": 2.53, "percent_on_the_guest": 0}}}}, "HSE06": {"moments_and_shares": "Hirshfeld's and Voronoi's, in our DFT code", "by_charge": {"+2": {"nearest_atoms_Å": {"O": [2.15, 2.15, 2.15, 2.18, 2.19, 2.28]}, "largest_move_of_a_host_atom_Å": 0.31, "the_cell's_moment_μB": 0, "highest_filled_orbital": {"eV": -0.06, "percent_on_the_guest": 0}, "lowest_empty_orbital": {"eV": 3.59, "percent_on_the_guest": 0}}, "+1": {"nearest_atoms_Å": {"O": [2.11, 2.12, 2.16, 2.19, 2.25, 2.32]}, "largest_move_of_a_host_atom_Å": 0.33, "the_cell's_moment_μB": 1, "moment_on_the_guest_μB": 0.0, "highest_filled_orbital": {"eV": 2.6, "percent_on_the_guest": 0}, "lowest_empty_orbital": {"eV": 3.35, "percent_on_the_guest": 0}}}}, "DD-RSH-CAM": {"moments_and_shares": "Hirshfeld's and Voronoi's, in our DFT code", "by_charge": {"+2": {"nearest_atoms_Å": {"O": [2.14, 2.15, 2.18, 2.18, 2.2, 2.26]}, "largest_move_of_a_host_atom_Å": 0.35, "the_cell's_moment_μB": 0, "highest_filled_orbital": {"eV": -0.11, "percent_on_the_guest": 0}, "lowest_empty_orbital": {"eV": 4.33, "percent_on_the_guest": 0}}, "+1": {"nearest_atoms_Å": {"O": [2.13, 2.14, 2.15, 2.2, 2.27, 2.3]}, "largest_move_of_a_host_atom_Å": 0.37, "the_cell's_moment_μB": 1, "moment_on_the_guest_μB": 0.0, "highest_filled_orbital": {"eV": 2.78, "percent_on_the_guest": 0}, "lowest_empty_orbital": {"eV": 4.1, "percent_on_the_guest": 0}}}}}, "structure": {"host": {"relaxed_in": "r²SCAN", "relaxed_by": "our DFT code", "cell": {"a": 5.285, "b": 5.195, "c": 7.74, "beta": 91.36}, "sites": [["W", "4e", 0.2458, 0.2352, 0.2141], ["O", "4e", 0.0393, 0.5369, 0.2825], ["O", "4e", 0.2482, 0.1853, 0.494], ["O", "4e", 0.469, 0.5314, 0.7175]], "starting_structure": "a calculated one from the Materials Project"}, "defect_in_r²SCAN": {"supercell_vectors_Å": [[0.0, -10.39, 0.0], [10.571, 0.0, 0.012], [5.093, -5.195, 7.743]], "the_16_nearest_atoms_from_the_guest_by_charge_Å": {"+2": [["O", -0.6, -0.97, -1.79], ["O", 0.43, 2.05, -0.33], ["O", 1.43, -0.91, 1.28], ["O", -1.06, -1.34, 1.36], ["O", -2.17, 0.41, -0.24], ["O", -0.69, 1.14, 1.86], ["W", -2.47, 0.12, 1.51], ["O", 0.46, -2.89, -0.23], ["O", -1.05, 1.54, -2.53], ["O", 2.01, -1.45, -1.94], ["O", 3.12, 0.4, -0.31], ["O", 1.59, 1.11, -2.5], ["O", 1.97, 1.62, 1.9], ["W", 0.27, -2.54, 1.93], ["W", -2.08, 0.06, -2.49], ["W", 0.43, 2.58, 1.97]]}}}, "notes": {"on all the methods": ["Charges from +2 to 0 were calculated, in a supercell of 64 atoms whose images lie 10.4 Å apart. There, at one mean-value k-point, away from Γ, VASP relaxed 18 defect structures with PBEsol, and then, with r²SCAN, the best at each charge that the defect held. A relaxation stops, often at its first step in the second functional, once it is predicted to gain under 4 meV more in the first or 8 meV in the second (16 after its first step), and that gain is counted. One that runs out of steps may have up to 50 meV left. The size correction (after Kumagai and Oba) uses a static permittivity of 10 to 61 by axis. Of the structures in PBEsol, 4 began from random places, at a charge of +2. Where PBEsol left other forms near the best there, the lowest few were relaxed in r²SCAN too. That stage found no clearly lower state that is counted. Since the first supercell's size can decide between close structures, two more of them, at a charge of +2, were relaxed in r²SCAN in a larger one too. No clearly lower state came of that.", "Only its likeliest places and some random ones were calculated, so a lower one may have been missed.", "A guest that takes a host atom's site, and leaves that atom between the others, can count as this defect too, but the search often misses such forms. The values aren't compared with those of the two as separate defects, which may cost less.", "Only the nearest neighbours are listed, so longer bonds may be left out.", "Every value leaves out spin–orbit coupling, which in r²SCAN narrows the host's gap by 0.05 eV (2%).", "The host was relaxed with its symmetry kept. On a coarser k-mesh that both codes took, VASP's gap with the supercell's PAW files differs from our DFT code's in HSE06 by −0.182 eV (−5.9%), and in DD-RSH-CAM by −0.275 eV (−7.0%). The conduction-band bottom is set by our DFT code's gap, so depths below it from VASP's cells would change by as much against VASP's own.", "DD-RSH-CAM's share of exact exchange comes from the electronic permittivity in r²SCAN, and wasn't made self-consistent. Fitted to the screening in the random-phase approximation on r²SCAN's bands, its inverse range is 1.33 Å⁻¹.", "The search can still miss a lower structure. In 91 settled defects of a random sample, twelve further random starting structures at each charge that they held lowered the least energy at some Fermi level by over 0.1 eV in 11, in r²SCAN's first supercell. The median of those falls was 0.4 eV (17% of the gap), and the largest 1.9 eV. Counting unstable charges too, 27 of 424 states fell by over 0.1 eV. This record's values include no such further random structures.", "To scale any error here, 0.1 eV is 3.2% of this crystal's gap in HSE06. The tests and other runs of ours that the methods' notes cite mostly used earlier builds of the programs."], "on r²SCAN": ["Aligned by the mean electrostatic potential, HSE06's valence-band top lies 0.67 eV below r²SCAN's, and its conduction-band bottom 0.33 eV above r²SCAN's, whose gap is 2.10 eV with the supercell's settings. Unless it is said below, a deep level stays put while those edges move, so its depth changes by that edge's shift.", "With r²SCAN, VASP also relaxed the states that are stable or nearly so in a larger supercell, of 160 atoms whose images lie 13.9 Å apart, and corrected them likewise. That changed their energies by +0.22 eV at +2. The results include those changes, while the structures are the first cell's. Any other charge takes the change of the nearest one that was repeated. Counting from the valence-band top, the first cell alone gave (+2/+1) shallow, about 0.051 eV from the conduction-band bottom by a hydrogen-like model; (+1/0) shallow, about 0.013 eV from the conduction-band bottom by a hydrogen-like model. A still larger cell might move the formation energy by up to as much again, either way.", "The level (+2/+1) is shallow: no deeper state of its electron was found by a search that began in PBEsol, and a hydrogen-like model with a calculated band mass of 0.77 free-electron masses binds it by roughly 0.051 eV. The level (+1/0) is shallow: no deeper state of its electron was found by a search that began in PBEsol, and a hydrogen-like model with a calculated band mass of 0.77 free-electron masses binds it by roughly 0.013 eV.", "At a charge of +2, it has 6 O at 2.12 to 2.29 Å.", "From its element at 0 K, whatever else that would form, it costs 4.37 eV less.", "No run was made at a negative charge, since the search stops where PBEsol shows no level of the defect's own for more electrons, so such a state isn't ruled out.", "O₂ is taken as no richer than at 1000 K and 1 bar, and all else is at 0 K. With the Fermi level less than 2.31 eV above the valence-band top its energy is below zero, so it would form until it had pushed the Fermi level back.", "In such a compound of W, HSE06's gap may be too wide as well as too narrow, and the levels' depths err with it. The edges' error also passes into the formation energies of charged states, and of those with a shallow or localised carrier.", "The chemical potentials rest on energies at 0 K in r²SCAN, by our DFT code, of the elements, the host and any competing phases, each relaxed within its symmetry and searched for lower magnetic states in small cells. Those phases were picked from lists of known and predicted crystals by earlier calculations and learned potentials' estimates, so one may have been missed. Unmeasured cells that seem to be only the host with a little of the guest weren't counted.", "The potentials depend on a compound of which our lists have no measured structure. If it isn't really so stable, the defect would usually cost less."], "on HSE06": ["Our DFT code then relaxed the perfect cell and two of the defect's structures in HSE06, on the same lattice. The perfect cell's atoms moved by up to 0.07 Å, which gained 0.29 eV, and the defect's structures were given the same moves beforehand. The valence-band top and the gap of 3.17 eV are HSE06's by our DFT code for the crystal's own cell, whose atoms were relaxed likewise, but on a k-mesh and with its symmetry kept. That widened the gap by 0.06 eV.", "A carrier that is widely spread in r²SCAN isn't shown to be localised in the hybrid. Such an electron's level is less sure.", "At each structure's end our DFT code searched for a lower electronic state, with the net spin free. The atoms were held in that search, so it can miss a state that is lower only once they have moved. For the states that count it found none more than 0.03 eV lower.", "With r²SCAN, VASP also relaxed the states that are stable or nearly so in a larger supercell, of 160 atoms whose images lie 13.9 Å apart, and corrected them likewise. That changed their energies by +0.22 eV at +2. HSE06 wasn't run in that cell, and its energies at those charges are given the same changes. Any other charge takes the change of the nearest one that was repeated.", "As the Fermi level rises through the gap, the defect's charge goes from +2 to +1, then 0. (+2/+1) lies 3.00 eV above the valence-band top and 0.16 eV below the conduction-band bottom. (+1/0) isn't settled: at a charge of 0, a further electron may well be held like the one before it, but this method can't show by how much. It isn't known whether the defect can turn negative.", "Counting from the valence-band top, the study from r²SCAN's energies, in HSE06's gap of 3.10 eV on r²SCAN's structure, has (+2/+1) shallow, about 0.051 eV from the conduction-band bottom by a hydrogen-like model; (+1/0) shallow, about 0.013 eV from the conduction-band bottom by a hydrogen-like model.", "At a charge of +2, it has 6 O at 2.15 to 2.28 Å. At a charge of +1, with one unpaired electron and 86% of the atoms' spin on eight W, it has 6 O at 2.11 to 2.32 Å.", "The defect's own relaxation in HSE06 gained 0.06 eV at +2 and 0.19 eV at +1.", "The following capture's numbers are only for information, and aren't settled, since a carrier has a wide orbital, which so small a cell confines. At a charge of +1 the defect can capture a hole from the valence-band top, which frees 3.00 eV. The atoms then move, by 4.0 amu^½ Å in mass-weighted distance, and give 0.52 eV to phonons, so the emission peaks at 2.48 eV. Of that relaxation, 0.21 eV is the correction for the cell's size, mostly for the ions' polarisation beyond it. The motion and its forces are only those within the cell. By the forces that set off that motion, the phonons' mean energy is 41 meV, and so the Huang–Rhys factor is 13. That makes the band 0.34 eV wide at half its height in the cold, and 0.42 eV at 300 K. The two states' parabolas cross 2.9 eV up, which is the classical barrier to capture without light. Any error in HSE06's gap passes into these energies.", "In such a compound of W, HSE06's gap may be too wide as well as too narrow, and the levels' depths err with it."], "on DD-RSH-CAM": ["Our DFT code then relaxed the perfect cell and two of the defect's structures in DD-RSH-CAM, on the same lattice. The perfect cell's atoms moved by up to 0.17 Å, which gained 1.23 eV, and the defect's structures were given the same moves beforehand. The valence-band top and the gap of 3.86 eV are DD-RSH-CAM's by our DFT code for the crystal's own cell, whose atoms were relaxed likewise, but on a k-mesh and with its symmetry kept. That narrowed the gap by 0.04 eV. DD-RSH-CAM's share of exact exchange falls from 100% at short range to 19% at long range, which is the inverse of the crystal's electronic permittivity, and is half way between at 0.4 Å. Where a band edge is made of d levels whose shell isn't full, DD-RSH-CAM's gap can be far too wide: by 1 to 3 eV in the monoxides from MnO to NiO (Liu et al., 2020, J. Phys.: Condens. Matter 32, 015502). In our tests it is 0.7 eV too wide in TiO₂, whose shell is empty, and in LiCoO₂, whose cobalt has no moment, it is 6.5 eV where HSE06 gives 4.2.", "A carrier that is widely spread in r²SCAN isn't shown to be localised in the hybrid. Such an electron's level is less sure.", "At each structure's end our DFT code searched for a lower electronic state, with the net spin free. The atoms were held in that search, so it can miss a state that is lower only once they have moved. For the states that count it found none more than 0.03 eV lower.", "With r²SCAN, VASP also relaxed the states that are stable or nearly so in a larger supercell, of 160 atoms whose images lie 13.9 Å apart, and corrected them likewise. That changed their energies by +0.22 eV at +2. DD-RSH-CAM wasn't run in that cell, and its energies at those charges are given the same changes. Any other charge takes the change of the nearest one that was repeated.", "As the Fermi level rises through the gap, the defect's charge goes from +2 to +1, then 0. (+2/+1) lies 3.44 eV above the valence-band top and 0.42 eV below the conduction-band bottom. (+1/0) isn't settled: at a charge of 0, a further electron may well be held like the one before it, but this method can't show by how much. It isn't known whether the defect can turn negative.", "Counting from the valence-band top, the study from r²SCAN's energies, in HSE06's gap of 3.1 eV, has (+2/+1) shallow, about 0.051 eV from the conduction-band bottom by a hydrogen-like model; (+1/0) shallow, about 0.013 eV from the conduction-band bottom by a hydrogen-like model.", "At a charge of +2, it has 6 O at 2.14 to 2.26 Å. At a charge of +1, with one unpaired electron and 79% of the atoms' spin on seven W, it has 6 O at 2.13 to 2.30 Å.", "The defect's own relaxation in DD-RSH-CAM gained 0.17 eV at +2 and 0.26 eV at +1.", "The following capture's numbers are only for information, and aren't settled, since a carrier has a wide orbital, which so small a cell confines. At a charge of +1 the defect can capture a hole from the valence-band top, which frees 3.44 eV. The atoms then move, by 4.1 amu^½ Å in mass-weighted distance, and give 0.50 eV to phonons, so the emission peaks at 2.93 eV. Of that relaxation, 0.17 eV is the correction for the cell's size, mostly for the ions' polarisation beyond it. The motion and its forces are only those within the cell. By the forces that set off that motion, the phonons' mean energy is 44 meV, and so the Huang–Rhys factor is 11. That makes the band 0.35 eV wide at half its height in the cold, and 0.42 eV at 300 K. The two states' parabolas cross 4.3 eV up, which is the classical barrier to capture without light. Any error in DD-RSH-CAM's gap passes into these energies."]}, "run_times": ["HSE06 single point, with a search for lower states, in our DFT code, 2 runs (64 to 65 atoms): 111 to 432 s each on 8 vCPUs (AMD EPYC).", "HSE06 relaxation, with a search for lower states, in our DFT code, 3 runs (64 to 65 atoms): 259 to 2,195 s each on 8 vCPUs (AMD EPYC, Intel Xeon).", "HSE06 band edges of the host in our DFT code (16 atoms): 20 s on 16 vCPUs (AMD EPYC).", "HSE06 relaxation of the host's own cell in our DFT code (16 atoms): 77 s on 8 vCPUs (AMD EPYC).", "HSE06 band edges of the host in our DFT code (16 atoms): 58 s on 8 vCPUs (Intel Xeon).", "DD-RSH-CAM single point, with a search for lower states, in our DFT code, 2 runs (64 to 65 atoms): 134 to 435 s each on 8 vCPUs (AMD EPYC).", "DD-RSH-CAM relaxation, with a search for lower states, in our DFT code, 3 runs (64 to 65 atoms): 633 to 2,679 s each on 8 vCPUs (AMD EPYC, Intel Xeon).", "DD-RSH-CAM band edges of the host in our DFT code (16 atoms): 30 s on 16 vCPUs (AMD EPYC).", "DD-RSH-CAM relaxation of the host's own cell in our DFT code (16 atoms): 395 s on 8 vCPUs (Intel Xeon).", "DD-RSH-CAM band edges of the host in our DFT code (16 atoms): 154 s on 8 vCPUs (Intel Xeon).", "HSE06 single point of a reference in our DFT code (2 atoms): 24 s on 8 vCPUs (AMD EPYC).", "r²SCAN single point, with a search for lower states, in our DFT code, 2 runs (64 to 65 atoms): 38 to 81 s each on 8 vCPUs (AMD EPYC, Intel Xeon).", "r²SCAN single point of a reference in our DFT code (2 atoms): 4 s on 8 vCPUs (AMD EPYC)."]}